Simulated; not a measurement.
{"formula": "CaCuScTe2Se", "space_group": "Cmcm", "property": "electronic permittivity and Born charges", "method": {"name": "HSE06 perturbation theory, with the ions held, on the structure from r²SCAN", "program": "dft", "known_error": "In our tests of HSE06 on 19 crystals without moments, the electronic permittivity was typically 2% from the measured one, and at worst 35% too low."}, "notes": ["The structure's stability wasn't tested in HSE06.", "The values leave out spin–orbit coupling.", "The remaining notes are on the crystal's structure and ground state.", "r²SCAN puts Cu's and Ag's filled d levels too high, so such a compound's gap is typically 0.6 to 1.1 eV too narrow, and can close.", "With spin–orbit coupling a gap in r²SCAN is usually too narrow, so it needn't be nearer the real one than the gap without."], "caution": "Some of these results are doubtful; see the notes after them.", "structure": {"cell": {"a": 4.108, "b": 13.896, "c": 10.37}, "sites": [["Ca", "4c", 0, 0.2659, 0.25], ["Cu", "4c", 0, 0.5212, 0.25], ["Sc", "4a", 0, 0, 0], ["Te", "8f", 0, 0.357, 0.5606], ["Se", "4c", 0, 0.9244, 0.25]], "relaxed_in": "r²SCAN", "starting_structure": "a calculated one from the Open Quantum Materials Database"}, "values": {"electronic_permittivity": null, "refractive_index": null, "principal_refractive_indices": null, "birefringence": null, "reflectance_below_the_gap": null, "electronic_polarisability_Å3_per_formula_unit": null, "electronic_permittivity_tensor": null, "born_charges_e": null}, "ground_state": {"method": "r²SCAN", "program": "dft", "energy_above_hull_meV_per_atom": 53, "magnetic_order": "none"}, "notes_on_the_results": {"notes": ["Those differ slightly, which adds to the error of any difference between the runs, and can by itself fail a check.", "The numbers that follow are only as calculated, and are too unsure to count as results. The response to a field didn't converge with the k-points of our usual mesh, and no finer one was run.", "Electronic permittivity ε∞, with the ions held: 9.02 along a, 8.51 along b and 8.57 along c, with a mean of 8.70. Well below the gap and above the vibrations, the mean gives a refractive index of 2.950, and the birefringence is 0.085.", "Born charges in e, as means over directions: Ca +2.97 (principal values +2.55, +2.86 and +3.51), Cu +0.55, Sc +3.89 (principal values +2.68, +4.24 and +4.75), Te −2.44 (principal values −2.90, −2.59 and −1.83), Se −2.53 (principal values −3.39, −2.12 and −2.09).", "Where the gap without exact exchange is narrow or closed, as it is here, HSE06's electronic permittivity can be far off."]}, "run_times": {"this_property": ["HSE06 single point (12 atoms, 48 k-points): 34 s on 16 vCPUs (Intel Xeon).", "HSE06 DFPT permittivity and Born charges with their ground state (12 atoms, 48 k-points): 21 min on 32 vCPUs (AMD EPYC).", "r²SCAN DFPT permittivity and Born charges with their ground state (12 atoms, 48 k-points): 3.3 min on 16 vCPUs (Intel Xeon).", "r²SCAN DFPT permittivity and Born charges with their ground state (12 atoms, 96 k-points, 324-point k-mesh for the density and further k-points of its own for the field's response): 6.8 min on 16 vCPUs (Intel Xeon).", "Together these used 14 vCPU-hours."]}}